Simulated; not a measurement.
{"formula": "BaCrSbO6", "space_group": "P312", "property": "magnetic ordering temperature, exchange couplings and magnons", "method": {"name": "r²SCAN+U (U = 1 eV on Cr) fit to collinear orders' energies, with a classical Monte Carlo", "program": "The DFT code and UppASD 6.0.2", "known_error": "On oxides and fluorides with a U it was mostly too low, and came within a quarter of the measured ordering temperature for 7 of 9 in our first test but only 1 of 11 in a second, where it gave 0.1 to 2 times the measured one, and it was far too high for a ferromagnetic iodide."}, "notes": ["These values belong to the calculated collinear order, which may well not be the real one, and another order would have others.", "The couplings are from the energies of collinear orders, with the relaxed crystal held. 16 runs were made, in cells of up to 36 atoms. The k-meshes have 18 to 48 points.", "The model leaves out anisotropy, which can hold a collinear order against a small gain.", "The Curie–Weiss temperature is much rougher than an ordering temperature, and can have the wrong sign where couplings compete.", "A coupling's neighbours are the number of such pairs that an atom of its first site has, on average.", "With the same couplings, quantum spins S would have mean-field and Curie–Weiss temperatures (S + 1)/S times as large as these classical ones.", "With a U the couplings and magnons may still be too strong. Classical spins order too low, which can hide that in the temperature.", "The values leave out spin–orbit coupling.", "The remaining notes are on the crystal's structure and ground state.", "In our tests on oxides, the gap in r²SCAN with a U missed measured ones by 0.5 eV on average, and was about as often too wide as too narrow.", "r²SCAN+U can choose the wrong magnetic order, or give one to a crystal that really has none."], "caution": "Some of these results are doubtful; see the notes after them.", "values": {"neel_temperature_K": null, "mean_field_temperature_K": null, "curie_weiss_temperature_K": -2.9, "model_keeps_the_order": false, "magnon_bandwidth_meV": null, "mean_spins_with_what_they_induce_μB": {"Cr": 1.0}, "chief_couplings": [{"pair": "Cr–Cr", "distance_Å": 5.18, "neighbours": 6, "spins": "67% opposed", "J_meV": -0.09}, {"pair": "Cr–Cr", "distance_Å": 5.69, "neighbours": 2, "spins": "opposed", "J_meV": -0.12}, {"pair": "Cr–Cr", "distance_Å": 7.7, "neighbours": 6, "spins": "33% opposed", "J_meV": 0.01}, {"pair": "Cr–Cr", "distance_Å": 8.98, "neighbours": 6, "spins": "67% opposed", "J_meV": -0.01}]}, "structure": {"cell": {"a": 5.184, "c": 5.689}, "sites": [["Ba", "1a", 0, 0, 0], ["Cr", "1d", "1/3", "2/3", 0.5], ["Sb", "1f", "2/3", "1/3", 0.5], ["O", "6l", 0.0158, 0.4114, 0.306]], "relaxed_in": "r²SCAN+U (U = 1 eV on Cr)", "starting_structure": "a calculated one from the Alexandria database"}, "ground_state": {"method": "r²SCAN+U", "program": "dft", "energy_above_hull_meV_per_atom": 173, "magnetic_order": "antiferromagnetic"}, "notes_on_the_results": {"notes": ["They are fitted to E = −Σ J e·e over pairs of unit vectors, so a positive J favours parallel spins. There are 5 couplings, out to 9.0 Å, which take in those of longer bonds. Of the couplings, 1 is too small to tell from none, and taken as none. The fit misses the energies by 0.00 meV per spin, where those energies span 0.60 meV per spin.", "All of one atom's couplings add up to: Cr +0.46 meV. In such a sum each counts as positive where it favours this order. In the model, parallel spins lie 0.60 meV per spin above this order, with the structure held.", "Cooled in UppASD, the model ends in a spiral or canted state, 0.03 meV per spin below this order. That gain is 12.0% of the cooled state's energy. In that state the Cr–Cr pairs at 5.18 Å that are parallel in this order have a mean cosine of −0.50, and the Cr–Cr pairs at 5.18 Å that are opposed in this order have a mean cosine of −0.50.", "In a classical Monte Carlo (UppASD) the cooled state orders at 1.1 K, against 2.0 K in mean field. Since that state isn't the collinear order that was calculated, neither of its temperatures is given as a value."]}, "run_times": {"this_property": ["r²SCAN+U single point, 6 runs (18 atoms, spin-polarised): from 19 s (48 k-points) to 39 s (36 k-points) on 4 vCPUs (AMD EPYC), summing to 2.9 min.", "r²SCAN+U single point, 10 runs (36 atoms, spin-polarised): from 11 s (18 k-points) to 30 s (24 k-points) on 16 vCPUs (AMD EPYC), summing to 3.6 min.", "UppASD, classical Heisenberg Monte Carlo temperature scan with the model's ground state (2 spins and 20 couplings per cell, supercells of some thousands of spins): 42 s on 16 vCPUs (AMD EPYC).", "Together these used 81 vCPU-minutes."]}}